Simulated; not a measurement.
{"formula": "Ti4Ga2AlGe5", "space_group": "I-4m2", "property": "Bader charges", "method": {"name": "r²SCAN, with Bader's analysis of the density", "program": "our DFT code", "known_error": "In our tests on over 100 crystals, our DFT code's and VASP's mean charges of an element differed by 0.01 e in the median, and by about 0.3 e at most, in perchlorates, where our DFT code's match a calculation with all the electrons."}, "notes": ["Sites are numbered by element in the order of the structure's list, and are given only where an element's atoms differ by 0.05 e or more.", "A Bader charge is not an oxidation state: in a salt it's usually smaller, and in an alloy it also counts how the atoms share the space.", "Our own script averages the atoms' charges, and gives any maximum of the density on a bond between two like atoms of a non-metal or metalloid to those atoms.", "Electrons between the atoms, as in an electride, count as an atom's unless the density has a maximum there."], "values": {"mean_charges_e": {"Ti": 1.26, "Ga": -0.57, "Al": 0.96, "Ge": -0.97}, "charges_of_unlike_sites_e": {"Ti1": 1.19, "Ti2": 1.33, "Ge1": -0.52, "Ge2": -0.5, "Ge3": -1.64, "Ge4": -1.09}, "mean_basin_volumes_Å3": {"Ti": 10.9, "Ga": 17.4, "Al": 10.9, "Ge": 20.3}}, "structure": {"cell": {"a": 3.702, "c": 27.854}, "sites": [["Ti", "4e", 0, 0, 0.1741], ["Ti", "4f", 0, 0.5, 0.0737], ["Ga", "4e", 0, 0, 0.3374], ["Al", "2c", 0, 0.5, 0.25], ["Ge", "2a", 0, 0, 0], ["Ge", "2b", 0, 0, 0.5], ["Ge", "2d", 0, 0.5, 0.75], ["Ge", "4f", 0, 0.5, 0.6]], "relaxed_in": "r²SCAN", "starting_structure": "a calculated one, made by putting other elements into a structure from the Materials Project or the Crystallography Open Database and relaxing it with the learned potential PET-OMat"}, "ground_state": {"method": "r²SCAN", "program": "our DFT code", "energy_above_hull_meV_per_atom": 26, "magnetic_order": "none"}, "run_times": {"this_property": ["Our DFT code, r²SCAN single point with Bader charges (12 atoms, 484 k-points): 57 s on 4 vCPUs (AMD EPYC)."]}}